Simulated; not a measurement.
{"formula": "LiZrRhGe", "space_group": "F-43m", "property": "band gap", "method": {"name": "HSE06, without phonons or spin–orbit coupling, but for the values that name the coupling", "program": "dft", "known_error": "In our tests on 13 compounds of Ru, Rh or Os without moments, to which it gave under 2.3 eV, HSE06's gap was always wider than the measured one, by 0.35 eV on average."}, "notes": ["HSE06's band edges were sought on its k-mesh, at points where the ground state's bands lie at or near their edges, and where its own levels pointed to a narrower gap. So a place that symmetry doesn't fix is usually taken from those bands, and is only rough.", "Coordinates of k are in the reciprocal axes of the conventional cell."], "structure": {"cell": {"a": 6.223}, "sites": [["Li", "4a", 0, 0, 0], ["Zr", "4c", 0.25, 0.25, 0.25], ["Rh", "4b", 0.5, 0.5, 0.5], ["Ge", "4d", 0.75, 0.75, 0.75]], "relaxed_in": "r²SCAN", "starting_structure": "a calculated one from the Open Quantum Materials Database"}, "values": {"band_gap_eV": 2.08, "gap_type": "indirect", "valence_top_at": "L", "conduction_bottom_at": "X", "least_direct_gap_eV": 2.58, "least_direct_gap_at": "near k = (0.27, 0.27, 0)", "band_gap_with_spin_orbit_eV": 2.07}, "ground_state": {"method": "r²SCAN", "program": "dft", "energy_above_hull_meV_per_atom": 0, "band_gap_eV": 1.73, "magnetic_order": "none"}, "notes_on_the_results": {"notes": ["The gap with spin–orbit coupling is HSE06's, less the 0.01 eV that the coupling takes from the gap in r²SCAN on this structure."]}, "run_times": {"this_property": ["HSE06 single point with band energies (4 atoms, 5×5×5 k-mesh, bands at 5 k-points): 11 s on 16 vCPUs (Intel Xeon).", "r²SCAN+SOC single point with band energies (4 atoms, 5×5×5 k-mesh, with a search for the band edges over many further k-points): 7 s on 4 vCPUs (AMD EPYC).", "Together these used 3.4 vCPU-minutes.", "Of these, the runs added for a study of the band edges with spin–orbit coupling (methods run: r²SCAN+SOC) used 28 vCPU-seconds.", "A calculation may also rest on runs that weren't added for it."]}}